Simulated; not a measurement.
{"formula": "NaAgV2O4F4", "space_group": "P2/c", "property": "relaxed structure and formation energy", "method": {"name": "r²SCAN", "program": "dft", "known_error": "On oxides and halides in our tests, it missed measured formation enthalpies by 0.07 eV per atom and volumes by 1% on average. Its competing phases and elements may have used any of our builds. Put on one zero, their energies agreed within 0.13 meV per atom in nine of ten, but about one magnetic run in fifty ended in another state."}, "notes": ["A learned potential took the relaxation's first steps, and DFT finished it. No distortion of lower symmetry was looked for, except any that an order of spins or orbitals brings, so the crystal may be unstable against one.", "The hull is built from a list of measured and predicted phases of these elements, in the same method. Most of those were relaxed by a learned potential and then loosely by DFT, which in a few left the potential's cell as it was.", "In our tests the cohesive energies of 22 transition metals missed by 0.4 eV per atom on average, and a compound carries its elements' errors in proportion.", "A label such as O1 counts that element's sites, in the structure's order.", "Our list of phases has no other structure of this formula, so none was compared.", "r²SCAN puts Cu's and Ag's filled d levels too high, so such a compound's gap is typically 0.8 to 1.5 eV too narrow, and can close."], "values": {"formation_energy_eV_per_atom": -2.554, "energy_above_hull_meV_per_atom": 0, "cohesive_energy_eV_per_atom": 4.9, "band_gap_eV": 1.98, "gap_is_direct": false, "least_direct_gap_eV": 2.0, "density_g_per_cm3": 4.19, "volume_Å3_per_atom": 12.32, "magnetic_order": "none", "dimensions_of_bonding": 3, "is_polar": false, "nearest_neighbours_Å": {"V–O": 1.61, "V–F": 1.84, "Na–F": 2.22, "Ag–O": 2.31}, "neighbours": {"Na": "6 F (2 at 2.22, 2 at 2.25 and 2 at 2.42 Å) [NaF₆ octahedron, angles 77 to 109°]", "Ag": "6 O (2 at 2.31, 2 at 2.34 and 2 at 2.47 Å) [AgO₆ octahedron, angles 79 to 111°]", "V": "3 O (1 at 1.61, 1 at 1.76 and 1 at 1.92 Å) and 3 F (1 at 1.84, 1 at 1.95 and 1 at 2.24 Å) [VO₃F₃ octahedron, uneven bonds, angles 72 to 103°]", "O1": "2 V at 1.76 and 1.92 Å (115° apart) and 1 Ag at 2.34 Å", "O2": "1 V at 1.61 Å and 2 Ag at 2.31 and 2.47 Å", "F1": "1 V at 1.84 Å and 2 Na at 2.25 and 2.42 Å", "F2": "2 V at 1.95 and 2.24 Å and 1 Na at 2.22 Å"}, "shortest_distances_of_other_pairs_Å": {"V–V": 3.1, "Na–Na": 3.21, "Ag–Ag": 3.22, "Ag–V": 3.57, "Na–V": 3.72}, "lowest_mixture_of_other_formulas": [{"formula": "NaVOF4", "space_group": "P2_1/c", "share_of_atoms": 0.583, "formation_energy_eV_per_atom": -2.996, "structure_is_by_analogy": true}, {"formula": "AgVO3", "space_group": "Cm", "share_of_atoms": 0.417, "formation_energy_eV_per_atom": -1.854, "structure_is_from": "the Materials Project"}], "energy_above_that_mixture_meV_per_atom": -34}, "measured": ["Measured at 100 K: a = 10.383 Å, b = 5.808 Å, c = 4.943 Å and β = 90.07° (Donakowski et al., Journal of the American Chemical Society, 2013; COD 4120040). The relaxed volume is 0.8% smaller. In the measured cell, the relaxed fractional coordinates put every atom within 0.08 Å of its measured place.", "Measured: volume 12.42 Å³/atom (100 K, diffraction)."], "structure": {"cell": {"a": 10.233, "b": 5.845, "c": 4.943, "beta": 88.66}, "sites": [["Na", "2e", 0, 0.1749, 0.25], ["Ag", "2f", 0.5, 0.1764, 0.25], ["V", "4g", 0.263, 0.3395, 0.7542], ["O", "4g", 0.3369, 0.4037, 0.063], ["O", "4g", 0.3609, 0.1503, 0.6248], ["F", "4g", 0.1319, 0.1496, 0.8796], ["F", "4g", 0.1411, 0.3945, 0.4647]], "relaxed_in": "r²SCAN", "before_relaxation": {"source": "a measured one from the Crystallography Open Database", "space_group": "P2/c", "cell": {"a": 10.383, "b": 5.808, "c": 4.943, "beta": 90.07}, "sites": [["Na", "2e", 0, 0.175, 0.25], ["Ag", "2f", 0.5, 0.1847, 0.25], ["V", "4g", 0.2582, 0.3371, 0.7638], ["O", "4g", 0.336, 0.4011, 0.0645], ["O", "4g", 0.3554, 0.149, 0.6357], ["F", "4g", 0.1296, 0.145, 0.8841], ["F", "4g", 0.1431, 0.3957, 0.4585]]}}, "notes_on_the_results": {"notes": ["Through its 6 F, Na shares edges with 2 Na, and corners with 8 V. Through its 6 O, Ag shares edges with 2 Ag, and corners with 8 V. Through its 3 O and 3 F, V shares edges with 2 V, and corners with 4 Na and 4 Ag.", "The formation energy is relative to bcc Na, fcc Ag, bcc V, O₂ molecules and F₂ molecules.", "The relaxed crystal is itself among the listed phases, and the Materials Project or the COD lists a sample in its space group.", "No moments survive from a start with parallel spins.", "The band gap is indirect, from a point near k = (0.47, 0, −0.35) to a point near k = (0.28, 0.5, −0.22). The least direct gap lies at a point near k = (0.39, 0.43, −0.19). Here k is in the reciprocal axes of the conventional cell."]}, "run_times": {"relaxation_and_ground_state": ["The learned potential PET-OMat, first guess at the structure, which DFT may not use (24 atoms): 9 s on 4 vCPUs (AMD EPYC).", "r²SCAN single point, 2 runs (24 atoms): 5 s (36 k-points, spin-polarised) and 10 s (140 k-points) on 16 vCPUs.", "r²SCAN relaxation (24 atoms, 36 k-points, 8 steps): 30 s on 4 vCPUs (Intel Xeon 6975P-C).", "r²SCAN single point with band energies, 2 runs (24 atoms, 36 k-points): 6 s (bands at 50 k-points) and 9 s (bands at 95 k-points) on 16 vCPUs (AMD EPYC).", "Together these used 11 vCPU-minutes."]}}